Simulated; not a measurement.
{"formula": "NbPSe", "space_group": "Immm", "property": "band gap", "method": {"name": "HSE06, without phonons or spin–orbit coupling", "program": "dft", "known_error": "In our tests HSE06 closed several narrow gaps, of up to 0.3 eV, and an optical one of 0.75 eV. A zero can also be false where the real crystal has a lower symmetry."}, "notes": ["The calculation keeps the crystal's symmetry, so it could miss a gap that needs orbitals or charges to order, or atoms to pair."], "structure": {"cell": {"a": 3.515, "b": 4.834, "c": 12.422}, "sites": [["Nb", "4i", 0, 0, 0.3841], ["P", "4g", 0, 0.2369, 0], ["Se", "4j", 0.5, 0, 0.2132]], "relaxed_in": "r²SCAN", "starting_structure": "a measured one from the Crystallography Open Database"}, "values": {"band_gap_eV": 0.0}, "ground_state": {"method": "r²SCAN", "program": "dft", "energy_above_hull_meV_per_atom": 57, "band_gap_eV": 0.0, "magnetic_order": "none"}, "run_times": {"this_property": ["HSE06 single point with band energies (6 atoms, 243 k-points, bands at 10 k-points): 2.1 min on 16 vCPUs (AMD EPYC).", "HSE06 single point (6 atoms, 243 k-points): 33 s on 16 vCPUs (AMD EPYC).", "Together these used 42 vCPU-minutes."]}}